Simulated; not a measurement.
{"material": "amorphous Al₅₁Ta₂₅Zr₂₄ oxide", "family": "amorphous high-κ oxides", "design": {"base": "Al", "second": "Zr", "second_percent": 24, "third": "Ta", "third_percent": 25, "fourth": null, "fourth_percent": 0, "nitrogen": 0}, "nominal_atomic_percent": {"Al": 17.77, "O": 65.16, "Ta": 8.71, "Zr": 8.36}, "method": "One cell of this glass, which learned potentials quenched from the melt and DFT then relaxed. One cell's values scatter about the glass's. Springs kept the hot anions from pairing. So fast a quench leaves more disorder than a real glass has, and the composition may really crystallise or unmix. VASP then calculated the cells in r²SCAN+rVV10 at one k-point, without spin. A cell counts as relaxed if no force is over 0.15 eV/Å. A learned potential proposes how the ions follow a strain or a field, and directions in which it slides are pinned. That can leave one cell's modulus a fifth too high. The moduli are Voigt's averages, an upper bound. Neighbours are counted within 1.32 times the cation's usual distance to its three nearest anions, and their means are over the cations. The mean bond length averages each kind of bond's median. The formation energy is from the elements' crystals and molecules, whose runs had their own cutoff and k-meshes, with no correction. The electrons' responses are plain r²SCAN's. The spectrum is of independent electrons on a finer mesh, with the empty bands raised by HSE06's shift. Tauc's line is fitted where α is 30,000 to 200,000 per cm, and no gap is given where it ends well below the cells' lowest transitions. The index is at 633 nm, from ε∞ in a finite field, with that spectrum's dispersion.", "check_against_measurements": {"summary": "Against measurements on dense films and bulk glasses of oxides and oxynitrides, this method's mean error, and its root-mean-square error in a change, were: density 1% low and 5% (45 cases); Young's modulus 18% low and 21% (29 cases); index 1% high and 3% (34 cases); dielectric constant κ 3% low and 37% (76 cases); Tauc gap 13% low and 23% (31 cases, and 1 with no value). Over amorphous materials of all sorts, they were 1% high and 2% for 50 bond lengths, and 1% high and 13% for 53 coordination numbers. No formation energy or thermal conductivity was compared.", "properties": {"density": {"bar": "met", "least_change_taken_as_resolved": "12%"}, "Young's modulus": {"bar": "missed, with an error in a change of 21% (23% among films), against a bar of 11% and 64% for predicting no change", "least_change_taken_as_resolved": "26%"}, "refractive index": {"bar": "missed, with an error in a change of 4.1% among films, against a bar of 3.5% and 19% for predicting no change", "least_change_taken_as_resolved": "7%"}, "dielectric constant κ": {"bar": "missed, with an error in a change of 37% (45% among films), against a bar of 15% and 90% for predicting no change", "least_change_taken_as_resolved": "57%"}, "Tauc gap": {"bar": "missed, with an error in a change of 23%, against a bar of 9% and 39% for predicting no change", "least_change_taken_as_resolved": "26%"}, "mean bond length": {"bar": "missed, with an error in a change of 2.7% among films, against a bar of 2% and 22% for predicting no change", "least_change_taken_as_resolved": "4%"}, "mean coordination number": {"bar": "missed, with an error in a change of 13% (15% among films), against a bar of 10% and 69% for predicting no change", "least_change_taken_as_resolved": "17%"}}}, "atoms_in_the_cell": {"Al": 18, "O": 65, "Ta": 8, "Zr": 9}, "density_g_per_cm3": 5.507, "youngs_modulus_gpa": 147.237, "mean_coordination": 5.514, "mean_bond_length_angstrom": 1.972, "formation_energy_ev_per_atom": -3.277, "static_dielectric_constant": 16.804, "refractive_index": 1.99, "tauc_gap_ev": 4.933, "bulk_modulus_gpa": 109.42, "shear_modulus_gpa": 57.707, "electronic_dielectric_constant": 3.839, "hse06_gap_between_levels_at_gamma_ev": 4.986, "failures": [], "structure_from_the_learned_potential": {"cubic_cell_side_angstrom": 10.521, "positions_angstrom": {"Al": [[0.062, 7.153, 5.754], [4.943, 9.917, 5.267], [3.524, 10.25, 0.816], [8.224, 9.514, 0.853], [6.734, 6.494, 7.772], [3.96, 2.46, 4.992], [9.731, 1.142, 9.611], [4.83, 1.348, 2.723], [7.362, 8.288, 5.177], [9.867, 9.561, 6.807], [7.143, 5.861, 2.209], [5.839, 9.519, 7.812], [7.802, 2.702, 3.021], [2.685, 9.008, 6.616], [5.402, 8.733, 2.332], [5.951, 7.696, 10.365], [9.425, 0.267, 4.057], [0.919, 3.839, 10.0]], "O": [[8.339, 0.536, 0.039], [4.079, 1.849, 6.899], [5.094, 3.769, 5.521], [7.833, 8.136, 10.339], [6.438, 2.043, 2.191], [6.705, 6.631, 6.036], [1.996, 5.312, 9.402], [6.842, 2.82, 10.084], [4.202, 4.838, 1.474], [8.3, 4.308, 6.857], [9.113, 2.265, 8.329], [9.932, 4.914, 9.805], [6.254, 7.303, 1.638], [0.115, 7.718, 9.771], [2.254, 0.618, 1.894], [9.805, 5.767, 4.818], [2.362, 2.926, 5.56], [9.026, 8.096, 6.161], [0.561, 0.128, 3.586], [2.164, 8.795, 0.876], [4.323, 9.676, 6.981], [0.632, 7.86, 3.966], [4.266, 2.986, 9.122], [4.633, 1.205, 0.847], [0.867, 8.593, 6.555], [7.633, 2.819, 4.799], [3.746, 2.733, 3.174], [6.68, 9.963, 1.55], [9.65, 9.0, 1.703], [3.943, 5.056, 7.428], [8.507, 9.28, 3.942], [4.991, 1.032, 4.536], [4.692, 6.354, 10.04], [1.442, 2.696, 8.672], [6.236, 4.835, 8.403], [1.938, 3.171, 0.83], [2.606, 7.984, 8.557], [2.755, 5.22, 4.085], [4.215, 10.072, 2.583], [0.447, 0.308, 0.102], [6.048, 7.914, 8.528], [10.167, 2.945, 5.77], [0.937, 3.39, 3.166], [5.924, 5.547, 3.685], [1.921, 0.085, 7.53], [1.091, 5.842, 6.617], [6.02, 0.133, 9.163], [8.033, 4.43, 2.912], [9.235, 0.47, 5.85], [1.761, 5.796, 1.62], [3.048, 9.615, 4.908], [5.652, 8.523, 4.218], [6.669, 9.606, 6.241], [9.131, 1.553, 2.874], [3.357, 7.276, 6.137], [10.107, 2.614, 0.163], [4.638, 8.764, 0.464], [8.275, 6.25, 8.592], [6.747, 2.361, 7.33], [9.943, 10.16, 8.451], [9.116, 6.459, 1.638], [7.865, 6.985, 3.79], [3.689, 7.537, 2.758], [2.979, 0.245, 9.719], [7.125, 5.219, 0.395]], "Ta": [[2.827, 1.541, 8.341], [6.415, 1.074, 0.197], [9.493, 7.74, 3.067], [2.561, 6.193, 7.816], [8.555, 2.311, 6.415], [5.184, 3.417, 7.349], [9.215, 6.711, 10.217], [2.574, 4.196, 2.361]], "Zr": [[2.135, 9.47, 3.166], [4.347, 6.521, 4.431], [1.027, 4.186, 5.102], [0.567, 1.685, 1.791], [1.232, 9.447, 9.388], [7.786, 5.101, 4.916], [3.141, 6.973, 0.795], [8.203, 4.042, 8.988], [5.287, 4.427, 10.39]]}}, "structure_relaxed_by_dft": {"cubic_cell_side_angstrom": 10.459, "positions_angstrom": {"Al": [[0.066, 7.082, 5.776], [4.926, 9.877, 5.222], [3.5, 10.208, 0.765], [8.2, 9.442, 0.925], [6.705, 6.446, 7.727], [3.942, 2.465, 4.94], [9.664, 1.139, 9.567], [4.762, 1.356, 2.678], [7.302, 8.229, 5.129], [9.777, 9.478, 6.807], [7.127, 5.829, 2.177], [5.804, 9.477, 7.753], [7.745, 2.658, 3.002], [2.637, 9.056, 6.498], [5.309, 8.633, 2.295], [5.931, 7.669, 10.29], [9.383, 0.236, 4.024], [0.936, 3.842, 9.946]], "O": [[8.312, 0.52, 0.096], [4.096, 1.828, 6.82], [5.103, 3.767, 5.47], [7.804, 8.111, 10.276], [6.377, 2.047, 2.158], [6.619, 6.585, 5.994], [2.066, 5.327, 9.459], [6.83, 2.796, 10.011], [4.151, 4.806, 1.43], [8.225, 4.266, 6.801], [9.084, 2.239, 8.266], [9.926, 4.917, 9.73], [6.246, 7.264, 1.607], [0.137, 7.678, 9.726], [2.255, 0.65, 1.866], [9.748, 5.767, 4.745], [2.335, 2.857, 5.556], [8.966, 8.022, 6.14], [0.58, 0.143, 3.571], [2.137, 8.793, 0.874], [4.281, 9.641, 6.94], [0.67, 7.823, 4.039], [4.245, 2.957, 9.052], [4.592, 1.218, 0.812], [0.868, 8.492, 6.662], [7.548, 2.738, 4.762], [3.703, 2.75, 3.15], [6.627, 9.889, 1.563], [9.639, 8.873, 1.731], [3.868, 4.979, 7.364], [8.459, 9.19, 3.915], [4.969, 1.037, 4.48], [4.739, 6.297, 9.952], [1.434, 2.744, 8.589], [6.212, 4.793, 8.347], [1.915, 3.174, 0.845], [2.661, 7.834, 8.826], [2.726, 5.215, 4.107], [4.18, 10.015, 2.538], [0.469, 0.337, 0.095], [6.034, 7.879, 8.456], [10.076, 2.921, 5.687], [0.913, 3.41, 3.16], [5.841, 5.515, 3.632], [1.881, 0.099, 7.425], [1.034, 5.769, 6.653], [6.006, 0.131, 9.095], [7.968, 4.383, 2.907], [9.199, 0.429, 5.818], [1.713, 5.845, 1.629], [3.05, 9.556, 4.833], [5.61, 8.471, 4.19], [6.631, 9.568, 6.181], [9.064, 1.512, 2.839], [3.283, 7.288, 6.206], [10.015, 2.634, 0.154], [4.588, 8.705, 0.423], [8.243, 6.209, 8.543], [6.72, 2.291, 7.293], [9.847, 10.095, 8.429], [9.053, 6.368, 1.661], [7.787, 6.911, 3.785], [3.694, 7.489, 2.7], [2.96, 0.27, 9.61], [7.136, 5.177, 0.375]], "Ta": [[2.806, 1.572, 8.238], [6.396, 1.051, 0.211], [9.468, 7.611, 3.126], [2.561, 6.186, 7.768], [8.491, 2.249, 6.374], [5.186, 3.39, 7.296], [9.163, 6.682, 10.185], [2.537, 4.262, 2.346]], "Zr": [[2.123, 9.404, 3.073], [4.317, 6.528, 4.384], [1.019, 4.151, 5.097], [0.568, 1.708, 1.795], [1.222, 9.405, 9.321], [7.676, 5.028, 4.883], [3.012, 6.937, 0.516], [8.198, 4.013, 8.957], [5.279, 4.371, 10.336]]}}, "run_times": ["melt and quench on the learned potential PET-MAD-S 1.6 (with VASP's single points, to correct its pressure), 6 runs (97 to 100 atoms): 5,666 to 6,826 s each on 4 vCPUs (AMD EPYC).", "r²SCAN+rVV10 relaxation in VASP, 6 runs (97 to 100 atoms): 208 to 1,193 s each on 16 vCPUs (AMD EPYC, Intel Xeon).", "r²SCAN response to a field in VASP, 4 runs (97 to 100 atoms): 681 to 1,094 s each on 16 vCPUs (AMD EPYC, Intel Xeon).", "r²SCAN+rVV10 force constants in VASP, 4 runs (97 to 100 atoms): 351 to 567 s each on 16 vCPUs (AMD EPYC).", "r²SCAN+rVV10 elastic constants in VASP, 6 runs (97 to 100 atoms): 543 to 970 s each on 16 vCPUs (AMD EPYC, Intel Xeon).", "HSE06 levels in VASP, 4 runs (97 to 100 atoms): 129 to 170 s each on 16 vCPUs (Intel Xeon).", "r²SCAN optical spectrum in VASP, 4 runs (97 to 100 atoms): 385 to 429 s each on 16 vCPUs (AMD EPYC, Intel Xeon)."]}